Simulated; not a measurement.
{"formula": "WCrB2", "space_group": "I4_1md", "property": "Bader charges", "method": {"name": "r²SCAN, with Bader's analysis of the density", "program": "our DFT code", "known_error": "In our tests on over 100 crystals, our DFT code's and VASP's mean charges of an element differed by 0.01 e in the median, and by about 0.3 e at most, in perchlorates, where our DFT code's match a calculation with all the electrons."}, "notes": ["Sites are numbered by element in the order of the structure's list, and are given only where an element's atoms differ by 0.05 e or more.", "A Bader charge is not an oxidation state: in a salt it's usually smaller, and in an alloy it also counts how the atoms share the space.", "Our own script averages the atoms' charges, and gives any maximum of the density on a bond between two like atoms of a non-metal or metalloid to those atoms.", "Electrons between the atoms, as in an electride, count as an atom's unless the density has a maximum there.", "The values leave out spin–orbit coupling.", "The remaining notes are on the crystal's structure and ground state.", "r²SCAN puts the magnetic metals Cr, Fe and Co too low in energy beside many of their compounds, so one that has been made can seem unstable, most of all where that element is among its competing phases.", "r²SCAN can give a metal moments that are too large, or that the real one lacks, and can choose the wrong order."], "structure": {"cell": {"a": 3.045, "c": 16.294}, "sites": [["W", "4a", 0, 0, 0], ["Cr", "4a", 0, 0, 0.3944], ["B", "4a", 0, 0, 0.5441], ["B", "4a", 0, 0, 0.857]], "relaxed_in": "r²SCAN", "starting_structure": "a calculated one from the Open Quantum Materials Database"}, "values": {"mean_charges_e": {"W": 0.79, "Cr": 0.88, "B": -0.84}, "charges_of_unlike_sites_e": {"B1": -0.88, "B2": -0.8}, "mean_basin_volumes_Å3": {"W": 12.9, "Cr": 8.8, "B": 8.0}}, "ground_state": {"method": "r²SCAN", "program": "our DFT code", "energy_above_hull_meV_per_atom": 4, "magnetic_order": "antiferromagnetic"}, "run_times": {"this_property": ["Our DFT code, r²SCAN single point with Bader charges (16 atoms, 576 k-points, spin-polarised): 79 s on 16 vCPUs (AMD EPYC)."]}}